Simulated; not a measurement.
{"formula": "K2LiGaF6", "space_group": "Fm-3m", "property": "point defect", "of": {"defect": "Li vacancy"}, "method": {"name": "r²SCAN supercell at one k-point, searched from several starting structures in PBEsol, corrected for its size, and set against HSE06's band edges", "program": "VASP 6.6.1, with our DFT code for the band edges and the permittivity, and pydefect 0.10.1 for the correction", "known_error": "This sort of defect wasn't checked systematically, but donors' levels deeper than 0.1 eV were 0.4 eV from measured ones on average, and anion vacancies' 0.6 eV, and localised holes were up to 0.8 eV too deep; formation energies were 0.5 eV off for Schottky and Frenkel pairs, nearly all in halides, and a like calculation of neutral oxygen vacancies was 0.8 eV off."}, "notes": ["Charges from +1 to −1 were calculated, in a supercell of 60 atoms whose images lie 9.7 Å apart. There, at one mean-value k-point, away from Γ, VASP relaxed seven defect structures with PBEsol, and then, with r²SCAN, the best at each charge that the defect held. A relaxation stops, often at its first step in the second functional, once it is predicted to gain under 4 meV more in the first or 8 meV in the second, and that gain is counted. One that runs out of steps may have up to 50 meV left. The size correction (after Kumagai and Oba) uses a static permittivity of 7.3.", "The remaining notes are on the crystal's structure and ground state.", "The gap of a halide in r²SCAN is typically 25 to 35% too narrow, by our tests."], "caution": "Some of these results are doubtful; see the notes after them.", "structure": {"cell": {"a": 7.926}, "sites": [["K", "8c", 0.25, 0.25, 0.25], ["Li", "4a", 0, 0, 0], ["Ga", "4b", 0.5, 0.5, 0.5], ["F", "24e", 0.2604, 0, 0]], "relaxed_in": "r²SCAN", "starting_structure": "a calculated one from the Materials Project"}, "values": {"host_band_gap_eV": 9.03, "stable_charges": [0, -1], "further_charges_may_be_stable": true, "transition_levels": [{"charges": "0/-1", "above_valence_band_eV": 2.44, "below_conduction_band_eV": 6.59, "kind": "hole localised at the defect"}], "formation_energy_with_fermi_level_at_valence_band_top_eV": {"+1": 1.86, "0": 1.09, "-1": 3.53}, "formation_energy_with_fermi_level_in_mid_gap_eV": -0.99, "growth_for_these_energies": {"favours_the_defect": "most", "chemical_potentials_from_elements_at_0_K_eV": {"Li": -5.58}, "in_equilibrium_with": ["F₂ gas at 1000 K and 1 bar", "solid K₂GaF₅ (structure by analogy)"]}, "opposite_growth": {"chemical_potentials_from_elements_at_0_K_eV": {"Li": -1.96}, "in_equilibrium_with": ["elemental Ga", "solid LiF from the Materials Project", "solid KF from the Materials Project"], "adds_to_formation_energy_eV": 3.62}, "unpaired_electrons": {"0": 1, "-1": 0}, "capture_of_a_carrier": {"charge_before": 0, "captures": "electron", "zero_phonon_line_eV": 6.59, "relaxation_energy_eV": 2.61, "mean_phonon_energy_meV": 51, "huang_rhys_factor": 51.2, "classical_barrier_to_nonradiative_capture_eV": 1.51, "emission_peak_if_radiative_eV": 3.98, "emission_width_at_300_K_eV": 0.99}}, "ground_state": {"method": "r²SCAN", "program": "our DFT code", "energy_above_hull_meV_per_atom": 0, "magnetic_order": "none"}, "notes_on_the_results": {"notes": ["Aligned by the mean electrostatic potential, HSE06's valence-band top lies 1.11 eV below r²SCAN's, and its conduction-band bottom 0.34 eV above r²SCAN's, whose gap is 7.58 eV with the supercell's settings. Unless it is said below, a deep level stays put while those edges move, so its depth changes by that edge's shift.", "At the level (0/−1) the hole is localised on a pair of F that were 2.66 Å apart. Its energy is taken from the orbital that it empties, in the distorted cell with that orbital filled, since r²SCAN would spread it out, and moves with the valence-band top from r²SCAN to HSE06. It isn't known whether the defect can turn positive, since no starting structure put a second hole into the first one's distortion.", "At a charge of −1, its 6 nearest F (at first 2.06 Å away) move about 0.1 Å outwards. At a charge of 0 the defect has the localised hole. It is shared by two F, which close from 2.66 to 2.02 Å and hold 60% and 38% of its orbital.", "At a charge of +1 it or the atoms near it can rearrange, but the best such structure that was found misses being stable by 0.77 eV where it comes nearest: its 6 nearest F (at first 2.06 Å away) move by up to 0.2 Å outwards and 0.7 Å inwards, and two F have formed a bond of 1.39 Å.", "At a charge of 0 the defect can capture an electron from the conduction-band bottom, which frees 6.59 eV. The atoms then move, by 3.8 amu^½ Å in mass-weighted distance, and give 2.61 eV to phonons, so the emission peaks at 3.98 eV. Of that relaxation, 0.60 eV is the correction for the cell's size, mostly for the ions' polarisation beyond it. The motion and its forces are only those within the cell. By the forces that set off that motion, the phonons' mean energy is 51 meV, and so the Huang–Rhys factor is 51. That makes the band 0.86 eV wide at half its height in the cold, and 0.99 eV at 300 K. The two states' parabolas cross 1.5 eV up, which is the classical barrier to capture without light. Any error in HSE06's gap passes into these energies. Stiff modes rule the phonons' mean energy, so the Huang–Rhys factor is a lower bound. The electron is taken from its band's edge, though by this method it first traps itself in this crystal, by 1.52 eV, which would lower the zero-phonon line by as much. In our tests in GaN, this method's emission peaks were 0.15 to 0.9 eV too low.", "With the Fermi level at the valence-band top, Ga on Li's site and a distant vacancy of Ga together cost 1.2 eV less, so there this vacancy may turn into such a pair. By this method a hole also traps itself in the perfect crystal, by 1.59 eV, so no more than the rest of its depth binds it to the defect.", "F₂ is taken as no richer than at 1000 K and 1 bar, and all else is at 0 K. With the Fermi level less than 5.50 eV below the conduction-band bottom its energy is below zero, so it would form until it had pushed the Fermi level back.", "HSE06 often makes so wide a gap too narrow, by a few tenths of an eV or, in the widest, by over 2 eV, so levels may lie further from one edge or both than is given, and one just inside the true gap may be missed. The edges' error also passes into the formation energies of charged states, and of those with a shallow or localised carrier."]}, "run_times": {"this_property": ["Our DFT code, r²SCAN single point (10 atoms, 4×4×4 k-mesh): 4 s on 4 vCPUs (Intel Xeon 6975P-C).", "Our DFT code, HSE06 single point (10 atoms, 4×4×4 k-mesh): 14 s on 16 vCPUs (Intel Xeon).", "Our DFT code, r²SCAN single point with band energies (10 atoms, 5×5×5 k-mesh, bands at 4 k-points): 8 s on 4 vCPUs (Intel Xeon).", "Our DFT code, r²SCAN DFPT Γ-point phonons, permittivity and Born charges with their ground state (10 atoms, 4×4×4 k-mesh, further k-points of its own for the field's response): 56 s on 4 vCPUs (Intel Xeon).", "pydefect, finite-size charge corrections, 12 runs: 2 to 3 s each on 4 vCPUs (Intel Xeon), summing to 29 s.", "Its runs, timed or not, include those on the perfect crystal, and any on an element, but not those behind its hull of competing phases."]}}